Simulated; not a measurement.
{"formula": "Zn2Ta2O7", "space_group": "C2/m", "property": "lattice thermal conductivity", "of": {"temperature_K": 300}, "method": {"name": "harmonic phonons by finite displacements in r²SCAN", "program": "Our DFT code for the forces and phonopy 4.13 for the interpolation, with our own scripts for the force constants and sums", "known_error": "In our tests of r²SCAN, 11 of 136 crystals with a measured structure had an imaginary mode, and in 7 crystals whose lowest mode was at 20i to 73i cm⁻¹, VASP's lay within 9 cm⁻¹ of it."}, "notes": ["Wavevectors q are in the reciprocal axes of the conventional cell.", "The values leave out spin–orbit coupling.", "The remaining notes are on the crystal's structure and ground state.", "In a wide-gap oxide of Ti, V, Nb, Ta, Mo or W, the gap in r²SCAN is typically 0 to 15% below the measured edge of absorption, by our tests."], "caution": "The crystal's structure or ground state is in some doubt; see the notes after the results.", "values": {"conductivity_W_per_m_K": null}, "structure": {"cell": {"a": 6.729, "b": 8.5, "c": 5.33, "beta": 104.14}, "sites": [["Zn", "4g", 0, 0.3145, 0], ["Ta", "4i", 0.2495, 0, 0.3977], ["O", "2c", 0, 0, 0.5], ["O", "4i", 0.4523, 0, 0.7273], ["O", "8j", 0.2127, 0.1817, 0.2075]], "relaxed_in": "r²SCAN", "starting_structure": "a calculated one from the Alexandria database"}, "ground_state": {"method": "r²SCAN", "program": "our DFT code", "energy_above_hull_meV_per_atom": 101, "magnetic_order": "none"}, "notes_on_the_results": {"notes": ["No conductivity was calculated, since the Boltzmann equation needs every phonon to be real.", "There are imaginary modes at 6 of the 6 wavevectors that were calculated. The lowest calculated mode is 99i cm⁻¹ at q = (0, 0, 1/2). It has 49% of its kinetic energy on Zn, 39% on O and 12% on Ta. So the crystal would distort at 0 K, unless zero-point motion prevents it. Heat can make such a structure stable, which harmonic phonons can't show.", "The remaining notes are on the crystal's structure and ground state.", "Another structure of this formula, one built by analogy with a form of Zn₂V₂O₇, in space group C2/c, lies 24 meV per atom below the crystal."]}, "run_times": {"this_property": ["Our DFT code, r²SCAN single point, 23 runs (11 atoms, 96 k-points): 10 to 21 s each on 4 vCPUs (AMD EPYC), summing to 6.4 min.", "Our DFT code, r²SCAN single point, 67 runs (22 atoms, 48 k-points): 8 to 17 s each on 16 vCPUs (AMD EPYC), summing to 13 min.", "Our DFT code, r²SCAN DFPT permittivity and Born charges with their ground state (11 atoms, 75 k-points, further k-points of its own for the field's response): 9 s on 16 vCPUs (AMD EPYC).", "phonopy, phonon spectrum and thermal properties from given force constants (11 atoms): 4 s on 4 vCPUs (AMD EPYC).", "phonopy, phonon density of states from given force constants (11 atoms): 3 s on 4 vCPUs (AMD EPYC).", "Together these used 4.0 vCPU-hours."]}}